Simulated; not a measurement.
{"formula": "W2MoTe2Se4", "space_group": "P3m1", "property": "spin–orbit splittings at the band edges", "method": {"name": "r²SCAN with spin–orbit coupling", "program": "dft", "known_error": "In our tests on 11 semiconductors with no atom heavier than tellurium, r²SCAN's split-off energies were typically 5% under the measured ones (in Carrier and Wei, arXiv:cond-mat/0403409), while its gaps are usually too narrow, and its spin splittings have had only one test against measurement (Sakano et al., arXiv:1205.3005)."}, "notes": ["The bands, and so the gap, were made self-consistent with spin–orbit coupling, with no atom moved.", "The remaining notes are on the crystal's structure and ground state.", "The ground state's two gaps alone don't show whether spin–orbit coupling has inverted the bands.", "Without spin–orbit coupling, a narrow gap in r²SCAN+rVV10 of a compound of Sb, Te, Hg or Tl can be too wide as well as too narrow.", "With spin–orbit coupling a gap in r²SCAN+rVV10 is usually too narrow, unless the bands are inverted, so it needn't be nearer the real one than the gap without."], "caution": "Some of these results are doubtful; see the notes after them.", "values": {"r²SCAN_gap_without_the_coupling_eV": 0.53, "r²SCAN_gap_with_the_coupling_eV": 0.31, "valence_top_at": "H", "conduction_bottom_at": "H", "valence_spin_splitting_meV": 410, "conduction_spin_splitting_meV": 19}, "structure": {"cell": {"a": 3.376, "c": 20.868}, "sites": [["W", "1a", 0, 0, 0], ["W", "1b", "1/3", "2/3", 0.33], ["Mo", "1a", 0, 0, 0.6589], ["Te", "1a", 0, 0, 0.2406], ["Te", "1a", 0, 0, 0.4194], ["Se", "1b", "1/3", "2/3", 0.0786], ["Se", "1b", "1/3", "2/3", 0.5805], ["Se", "1b", "1/3", "2/3", 0.7371], ["Se", "1b", "1/3", "2/3", 0.9215]], "relaxed_in": "r²SCAN+rVV10", "starting_structure": "a calculated one from the Alexandria database"}, "ground_state": {"method": "r²SCAN+rVV10", "program": "dft", "energy_above_hull_meV_per_atom": 66, "magnetic_order": "none"}, "notes_on_the_results": {"notes": ["In so narrow a gap the coupling may have inverted the bands, which this calculation doesn't check.", "Without the coupling, neither edge is a threefold level that lies clear of the other bands, so no split-off energy is given.", "Spins at the valence edge: the band's two branches lie 409 meV apart, with their spins along [0 0 1]. The edge is a valley away from the k-points at which time reversal makes them meet, so it has no linear coefficient. Of such points the band comes nearest to the edge at L, 328 meV lower, near which its branches part by 2αk, with α of 1.63 eV Å along [0 1 0] and next to nothing across it.", "Spins at the conduction edge: the band's two branches lie 19 meV apart, with their spins along [0 0 1]. The edge is a valley away from the k-points at which time reversal makes them meet, so it has no linear coefficient.", "The remaining notes are on the crystal's structure and ground state.", "Another structure of this formula, one from the Materials Project in space group P-6m2, lies 26 meV per atom below the crystal."]}, "run_times": {"this_property": ["r²SCAN single point, 2 runs (9 atoms): 11 s (98 k-points) and 16 s (242 k-points) on 4 vCPUs (Intel Xeon).", "r²SCAN single point with band energies, 2 runs (9 atoms, 144 k-points): 30 s (bands at 20 k-points) and 49 s (bands at 102 k-points) on 4 vCPUs (Intel Xeon).", "r²SCAN+SOC single point with band energies (9 atoms, 144 k-points, with a search for the band edges over many further k-points): 57 s on 16 vCPUs (Intel Xeon).", "Together these used 22 vCPU-minutes."]}}